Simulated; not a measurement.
{"formula": "KEr2Cu3Se5", "space_group": "Cmcm", "property": "refractive index and optical absorption", "method": {"name": "r²SCAN by independent particles, moved to HSE06's gap, without excitons, local fields, phonons or spin–orbit coupling", "program": "our DFT code", "known_error": "We have no test with 4f electrons held in the core, and in our tests on 54 other crystals with direct gaps over 1.2 eV, it missed the refractive index measured below the gap by 3% on average."}, "notes": ["The 4f electrons of Er are held in the core, so every transition from or to them is missing, and the real crystal can absorb light below these onsets.", "The onsets share the error of HSE06's gap. In our tests on 80 compounds of Cu or Ag, HSE06 missed the measured gap by 0.35 eV on average, and was usually too narrow.", "Coordinates of k are in the reciprocal axes of the conventional cell.", "The remaining notes are on the crystal's structure and ground state.", "Er is calculated as trivalent, with its 4f electrons held in the core, so their moment and levels are left out. Its PAW file is pslibrary's, regenerated with an added f projector that was set by agreement with VASP.", "r²SCAN puts Cu's and Ag's filled d levels too high, so such a compound's gap is typically 0.6 to 1.1 eV too narrow, and can close."], "structure": {"cell": {"a": 4.073, "b": 14.288, "c": 16.816}, "sites": [["K", "4c", 0, 0.0616, 0.25], ["Er", "8f", 0, 0.1927, 0.5935], ["Cu", "4c", 0, 0.34, 0.25], ["Cu", "8f", 0, 0.4166, 0.5284], ["Se", "4c", 0, 0.7493, 0.25], ["Se", "8f", 0, 0.1651, 0.0711], ["Se", "8f", 0, 0.4401, 0.1194]], "relaxed_in": "r²SCAN", "starting_structure": "a calculated one from the Materials Project"}, "values": {"refractive_index_at_long_wavelengths": 2.71, "electronic_permittivity": 7.34, "refractive_index_at_589_nm": 3.04, "refractive_index_at_589_nm_by_polarisation": {"along a": 2.97, "along b": 2.97, "along c": 3.17}, "birefringence_at_long_wavelengths": 0.141, "birefringence_at_589_nm": 0.205, "abbe_number": null, "onset_of_direct_absorption_at_1_per_μm_eV": 2.41, "onset_above_band_gap_eV": 0.46, "onset_of_direct_absorption_at_10_per_μm_eV": 2.82, "direct_absorption_at_589_nm_per_μm": 0, "efficiency_of_an_ideal_solar_cell_0.5_μm_thick_by_direct_absorption_percent": 11.7}, "ground_state": {"method": "r²SCAN", "program": "our DFT code", "energy_above_hull_meV_per_atom": 9, "magnetic_order_without_4f_moments": "none"}, "notes_on_the_results": {"notes": ["Every transition is moved up by 0.66 eV, which makes the least direct gap 2.15 eV, as in HSE06. The band gap in HSE06 is 1.95 eV, and without phonons nothing is absorbed between the two.", "The transition across r²SCAN's least direct gap, at the zone-boundary point k = (0, 1, 0), is forbidden or nearly so: its Kane energy 2|p|²/m is under 0.01 eV. The first transition at that point whose mean Kane energy is 1 eV or more lies 1.02 eV higher.", "Some polarisation reaches 1 per μm at 2.32 eV, and at 2.54 eV all of them do, a spread of 0.22 eV. By axis, it is first reached at 2.32 eV along a, 2.40 eV along b and 2.54 eV along c.", "Up to 9 eV, the mean ε₂, smoothed by 0.1 eV, has peaks of 8.9 at 3.6 eV and 7.7 at 6.8 eV.", "The mean index rises by 0.4309 from 656 to 486 nm, for an Abbe number of 4.7, which doesn't count, since the crystal absorbs at or near those wavelengths.", "Sunlight (AM1.5G) offers 15.7 mA/cm² above the band gap of 1.95 eV, of which a film 500 nm thick on a mirror, with no reflection at its front, absorbs 7.8 by direct transitions. With only the radiative loss of a perfect absorber with that gap, a film's efficiency would be 11.7%."]}, "run_times": {"this_property": ["Our DFT code, HSE06 single point with band energies (22 atoms, 40 k-points, bands at 3 k-points): 6.4 min on 32 vCPUs (AMD EPYC).", "Our DFT code, r²SCAN single point with independent-particle optics (22 atoms, 48 k-points, 24-point k-mesh for the optics, 280 bands, k·p interpolation between the k-points): 4.3 min on 4 vCPUs (AMD EPYC).", "Our DFT code, r²SCAN single point with independent-particle optics (22 atoms, 48 k-points, 1 k-point for the optics, 52 empty bands): 91 s on 4 vCPUs (AMD EPYC).", "Together these used 3.8 vCPU-hours."]}}